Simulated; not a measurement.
{"formula": "C6H3Cl2OTl", "space_group": "P2_1/c", "property": "point defect", "of": {"defect": "O vacancy"}, "method": {"name": "HSE06 supercell at one k-point, with the atoms held where r²SCAN+rVV10 left them after a search in PBEsol, and corrected for its size", "program": "VASP 6.6.1, with our DFT code for the band gap and the permittivities, and pydefect 0.10.1 for the correction", "known_error": "Seven anion vacancies' levels were 0.5 eV from measured ones on average."}, "notes": ["The remaining notes are on the crystal's structure and ground state.", "The gap in r²SCAN+rVV10 is typically 20 to 30% too narrow, by our tests.", "With spin–orbit coupling a gap in r²SCAN+rVV10 is usually too narrow, so it needn't be nearer the real one than the gap without."], "caution": "Some of these results are doubtful; see the notes after them.", "structure": {"cell": {"a": 3.808, "b": 19.86, "c": 9.657, "beta": 94.3}, "sites": [["Tl", "4e", 0.24, 0.0747, 0.0988], ["H", "4e", 0.1439, 0.6797, 0.5725], ["H", "4e", 0.2098, 0.1124, 0.4858], ["H", "4e", 0.4064, 0.2311, 0.5197], ["C", "4e", 0.2848, 0.6643, 0.6691], ["C", "4e", 0.3582, 0.7107, 0.7741], ["C", "4e", 0.3549, 0.1275, 0.5816], ["C", "4e", 0.3863, 0.5963, 0.6866], ["C", "4e", 0.4293, 0.0803, 0.6851], ["C", "4e", 0.4622, 0.194, 0.6004], ["O", "4e", 0.3197, 0.5519, 0.5871], ["Cl", "4e", 0.2097, 0.7068, 0.2471], ["Cl", "4e", 0.282, 0.5021, 0.1583]], "relaxed_in": "r²SCAN+rVV10", "starting_structure": "a measured one from the Crystallography Open Database"}, "values": {"host_band_gap_eV": 3.78, "stable_charges": [1, 0, -1], "transition_levels": [{"charges": "+1/0", "above_valence_band_eV": 0.2, "below_conduction_band_eV": 3.59}, {"charges": "0/-1", "above_valence_band_eV": 3.42, "below_conduction_band_eV": 0.37}]}, "ground_state": {"method": "r²SCAN+rVV10", "program": "our DFT code", "energy_above_hull_meV_per_atom": 339, "magnetic_order": "none"}, "notes_on_the_results": {"notes": ["Charges from +2 to −2 were calculated, in a supercell of 156 atoms whose images lie 10.6 Å apart. There, at one mean-value k-point, away from Γ, VASP relaxed nine defect structures with PBEsol, and then, with r²SCAN+rVV10, the best at each charge that the defect held. A relaxation stops, often at its first step in the second functional, once it is predicted to gain under 4 meV more in the first or 8 meV in the second, and that gain is counted. One that runs out of steps may have up to 50 meV left. The size correction (after Kumagai and Oba) uses a static permittivity taken as 4.3 to 5.6 by axis. In our DFT code's perturbation theory with r²SCAN a polar vibration is too near zero in frequency to fix the permittivity, and that vibration is taken as real and very soft.", "VASP then ran HSE06 on four of the defect's structures and on the perfect cell, with the atoms held. Those are the states that were stable in r²SCAN or might become so, and the hybrid hasn't tested any other charge. The valence-band top is the perfect cell's highest level, moved by r²SCAN's step from its k-point to the true top, and the gap of 3.8 eV is HSE06's by our DFT code. These values leave out spin–orbit coupling, which narrows the ground state's gap by 0.20 eV.", "As the Fermi level rises through the gap, the defect's charge goes from +1 to 0, then −1. (+1/0) lies 0.20 eV above the valence-band top and 3.59 eV below the conduction-band bottom. (0/−1) lies 3.42 eV above the valence-band top and 0.37 eV below the conduction-band bottom.", "Counting from the valence-band top, the study from r²SCAN+rVV10's energies, in the same gap, has (+1/0) at 0.17 eV; (0/−1) at 3.30 eV.", "At a charge of 0, its nearest C (at first 1.32 Å away) moves about 0.25 Å inwards. At a charge of −1, with one unpaired electron and 59% of the atoms' spin on two Tl, its nearest C (at first 1.32 Å away) moves by under 0.05 Å on average. At a charge of +1, with one unpaired electron and 68% of the atoms' spin on one C and one Tl, its nearest C (at first 1.32 Å away) moves by under 0.05 Å on average.", "In the study in r²SCAN, the last hole at a charge of +1 is bound hardly more deeply, if at all, than one that traps itself in the perfect crystal, which gains 0.31 eV with its self-interaction avoided. So it may belong or pass to the host, and that charge may not be stable. In the study in r²SCAN, the last electron at a charge of −1 is bound hardly more deeply, if at all, than one that traps itself in the perfect crystal, which gains 0.36 eV with its self-interaction avoided. So it may belong or pass to the host, and that charge may not be stable. In such a compound of Tl, HSE06's gap may be too wide as well as too narrow, and the levels' depths err with it."]}, "run_times": {"this_property": ["Our DFT code, r²SCAN single point, 2 runs (52 atoms): 10 s (16 k-points) and 22 s (54 k-points) on 16 vCPUs (AMD EPYC).", "Our DFT code, r²SCAN single point with band energies, 4 runs (52 atoms): from 15 s (28 k-points, bands at 4 k-points) to 24 s (16 k-points, bands at 48 k-points) on 16 vCPUs (AMD EPYC), summing to 81 s.", "Our DFT code, HSE06 single point with band energies (52 atoms, 10 k-points, bands at 5 k-points): 3.8 min on 32 vCPUs (AMD EPYC).", "Our DFT code, r²SCAN DFPT Γ-point phonons, permittivity and Born charges with their ground state (52 atoms, 16 k-points, further k-points of its own for the field's response): 4.2 min on 16 vCPUs (AMD EPYC).", "pydefect, finite-size charge corrections, 15 runs: 2 to 4 s each on 4 vCPUs (AMD EPYC), summing to 42 s.", "Its runs, timed or not, include those on the perfect crystal, and the semilocal search for the defect's structures."]}}